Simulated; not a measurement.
{"formula": "LaYPd3", "space_group": "Cmcm", "property": "Bader charges", "method": {"name": "r²SCAN, with Bader's analysis of the density", "program": "our DFT code", "known_error": "In our tests on over 100 crystals, our DFT code's and VASP's mean charges of an element differed by 0.01 e in the median, and by about 0.3 e at most, in perchlorates, where our DFT code's match a calculation with all the electrons."}, "notes": ["Sites are numbered by element in the order of the structure's list, and are given only where an element's atoms differ by 0.05 e or more.", "A Bader charge is not an oxidation state: in a salt it's usually smaller, and in an alloy it also counts how the atoms share the space.", "Our own script averages the atoms' charges, and gives any maximum of the density on a bond between two like atoms of a non-metal or metalloid to those atoms.", "Electrons between the atoms, as in an electride, count as an atom's unless the density has a maximum there."], "structure": {"cell": {"a": 3.862, "b": 27.249, "c": 4.29}, "sites": [["La", "4c", 0, 0.0733, 0.25], ["Y", "4c", 0, 0.7941, 0.25], ["Pd", "4c", 0, 0.3741, 0.25], ["Pd", "4c", 0, 0.4711, 0.25], ["Pd", "4c", 0, 0.6872, 0.25]], "relaxed_in": "r²SCAN", "starting_structure": "a calculated one from the Alexandria database"}, "values": {"mean_charges_e": {"La": 1.6, "Y": 1.68, "Pd": -1.1}, "charges_of_unlike_sites_e": {"Pd1": -1.01, "Pd2": -0.87, "Pd3": -1.41}, "mean_basin_volumes_Å3": {"La": 22.0, "Y": 15.9, "Pd": 25.0}}, "ground_state": {"method": "r²SCAN", "program": "our DFT code", "energy_above_hull_meV_per_atom": 54, "magnetic_order": "none"}, "run_times": {"this_property": ["Our DFT code, r²SCAN single point with Bader charges (10 atoms, 560 k-points): 14 s on 16 vCPUs (AMD EPYC)."]}}